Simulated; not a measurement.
{"formula": "Pb5MnS6", "space_group": "C2/m", "property": "effective masses", "method": {"name": "r²SCAN+rVV10 without spin–orbit coupling or phonons, as the bare bands' conductivity masses, averaged over each edge's carriers at 300 K", "program": "The DFT code and BoltzTraP2 26.3.1", "known_error": "We have no test on magnets, whose masses depend strongly on the functional."}, "notes": ["A carrier's mass is the harmonic mean over directions.", "The distance to the next band is the least at one k-point, among the states within 0.1 eV of the edge.", "Spin–orbit coupling on its heavy atoms can change the masses markedly.", "The moments are held in their order, which a real crystal may have lost at 300 K. Another order, even of nearly the same energy, can halve or double a heavy mass.", "The remaining notes are on the crystal's structure and ground state.", "Without spin–orbit coupling, the gap in r²SCAN+rVV10 of a compound of Pb, Bi or Po can be far wider than the real one, as it is in PbTe and Bi₂Te₃.", "With spin–orbit coupling a gap in r²SCAN+rVV10 is usually too narrow, so it needn't be nearer the real one than the gap without.", "r²SCAN+rVV10 can choose the wrong magnetic order, or give one to a crystal that really has none."], "values": {"electron_mass_mₑ": 0.25, "electron_masses_by_direction_mₑ": {"at 13° from the normal to the bc plane": 0.21, "at 13° from c": 0.25, "along b": 0.31}, "electron_density_of_states_mass_mₑ": 0.43, "effective_density_of_conduction_states_at_300_K_per_cm3": 7.1e+18, "distance_to_the_next_conduction_band_of_its_spin_eV": 0.66, "hole_mass_mₑ": 0.58, "hole_masses_by_direction_mₑ": {"at 2° from [10−1]": 0.44, "along [101]": 0.57, "along b": 0.84}, "hole_density_of_states_mass_mₑ": 1.4, "effective_density_of_valence_states_at_300_K_per_cm3": 4.1e+19, "distance_to_the_next_valence_band_of_its_spin_eV": 0.0}, "structure": {"cell": {"a": 7.169, "b": 12.27, "c": 7.14, "beta": 109.36}, "sites": [["Pb", "2a", 0, 0, 0], ["Pb", "4g", 0, 0.3345, 0], ["Pb", "4h", 0, 0.1689, 0.5], ["Mn", "2d", 0, 0.5, 0.5], ["S", "4i", 0.2722, 0, 0.7482], ["S", "8j", 0.2253, 0.3491, 0.7259]], "relaxed_in": "r²SCAN+rVV10", "starting_structure": "a calculated one from the Alexandria database"}, "ground_state": {"method": "r²SCAN+rVV10", "program": "dft", "energy_above_hull_meV_per_atom": 35, "magnetic_order": "antiferromagnetic"}, "notes_on_the_results": {"notes": ["The magnetic cell is twice as large as the crystal's primitive cell. That folds the bands, so the next band can be the same one, brought from another wavevector."]}, "run_times": {"this_property": ["r²SCAN+rVV10 single point with band energies, 7 runs (24 atoms, 81 k-points, spin-polarised): from 27 s (bands at 1 k-point) to 2.8 min (bands at 320 k-points) on 16 vCPUs (Intel Xeon), summing to 13 min.", "BoltzTraP2, band interpolation and Boltzmann transport (24 atoms, 12 bands, 746 irreducible k-points): 23 s on 4 vCPUs (Intel Xeon).", "Together these used 3.5 vCPU-hours."]}}